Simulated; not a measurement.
{"material": "amorphous W₅₆Cu₃₉P₅", "nominal_atomic_percent": {"Cu": 39.0, "P": 5.0, "W": 56.0}, "how_its_cells_were_made": "The learned potential PET-MAD-S 1.6 cooled 6 melts of about 100 atoms (starting temperature 2700 to 3100 K) at 29 to 100 K/ps, with its pressure corrected to DFT's, to 45% of their starting temperature, and then to 300 K in a few ps. VASP, in r²SCAN at one k-point, without spin, then relaxed each glass's atoms and volume at 0 K. So fast a quench leaves more disorder than a real glass has, and the composition may really crystallise or unmix.", "cell": "Number 3 of 6. One cell's values scatter about the glass's.", "atoms_in_the_cell": {"Cu": 39, "P": 5, "W": 56}, "structure": {"method": "A learned potential's quench, relaxed in r²SCAN by VASP.", "cubic_cell_side_angstrom": 11.3, "positions_angstrom": {"Cu": [[10.7, 1.59, 9.05], [8.29, 5.17, 1.55], [7.26, 9.33, 0.45], [8.09, 6.53, 6.45], [4.74, 9.16, 8.34], [10.27, 5.98, 5.75], [4.69, 9.17, 4.67], [8.13, 7.08, 11.17], [8.26, 6.08, 8.8], [6.67, 8.58, 7.07], [3.92, 5.82, 4.9], [5.74, 2.42, 2.9], [4.82, 4.49, 9.49], [3.14, 2.45, 9.92], [6.04, 6.35, 7.65], [5.27, 9.61, 10.63], [7.54, 8.93, 9.38], [3.76, 0.18, 8.7], [2.79, 9.64, 2.36], [2.93, 9.45, 9.88], [6.8, 3.99, 7.99], [8.99, 8.11, 3.67], [8.04, 5.89, 4.11], [8.36, 1.37, 8.83], [9.47, 3.75, 8.39], [7.05, 9.65, 4.95], [4.25, 7.65, 6.54], [6.16, 7.26, 4.86], [8.17, 0.13, 10.92], [9.48, 8.13, 8.03], [7.48, 10.07, 2.75], [0.76, 4.83, 1.4], [7.1, 3.15, 1.08], [7.9, 3.39, 3.34], [7.02, 1.83, 6.98], [7.24, 4.57, 10.34], [4.27, 4.99, 7.12], [6.32, 4.95, 5.72], [5.18, 9.56, 1.82]], "P": [[8.84, 8.63, 5.89], [1.08, 10.13, 4.91], [3.41, 0.95, 5.77], [10.22, 7.91, 10.36], [1.88, 11.25, 0.97]], "W": [[4.47, 2.41, 7.68], [8.85, 0.87, 2.13], [5.64, 5.59, 0.73], [9.78, 1.59, 6.71], [1.01, 1.11, 5.32], [1.03, 6.51, 10.62], [0.36, 0.37, 2.79], [5.71, 7.06, 9.94], [5.94, 2.04, 10.11], [6.9, 7.4, 2.16], [0.56, 3.48, 10.31], [9.98, 10.26, 9.55], [3.31, 4.43, 2.7], [10.35, 3.0, 1.56], [11.17, 5.84, 8.32], [5.43, 11.12, 6.42], [0.7, 9.26, 0.31], [6.27, 0.6, 1.22], [8.26, 10.7, 7.08], [0.82, 8.55, 8.63], [1.0, 3.19, 3.46], [9.65, 9.57, 1.37], [4.38, 7.27, 2.77], [1.23, 5.82, 4.07], [10.17, 4.88, 3.45], [2.43, 8.14, 4.61], [10.4, 6.92, 1.57], [1.38, 0.14, 9.74], [2.5, 9.7, 6.98], [3.12, 6.97, 8.88], [9.78, 10.63, 4.59], [6.36, 11.18, 8.89], [4.53, 3.06, 0.82], [5.84, 5.03, 3.22], [5.16, 0.11, 3.71], [3.12, 1.68, 3.35], [11.18, 10.74, 7.34], [2.7, 3.56, 5.61], [10.0, 2.2, 4.19], [4.02, 0.41, 0.07], [8.95, 2.64, 10.8], [9.91, 5.17, 10.71], [10.77, 0.68, 0.23], [0.14, 3.82, 6.24], [7.52, 1.01, 4.61], [2.92, 4.9, 11.23], [1.71, 1.83, 7.7], [0.21, 8.76, 3.12], [11.25, 8.29, 5.99], [5.24, 2.73, 5.25], [3.82, 7.65, 0.22], [8.61, 3.76, 5.85], [1.86, 6.44, 6.6], [1.89, 7.08, 1.87], [2.14, 4.41, 8.44], [1.88, 2.35, 0.96]]}}, "density": {"method": "The volume that VASP's r²SCAN gave after the learned potential's quench.", "known_error": "Against 31 measured amorphous metals it was 3% high on average, and its root-mean-square error in a change was 9%.", "g_per_cm3": 14.9}, "resistivity": {"method": "Calculated by the Kubo–Greenwood formula, in r²SCAN without spin, by our plane-wave PAW DFT code, at 500 eV on a shifted 3×3×3 mesh. The formula's delta function is broadened to a half-width of 0.1 eV at 1/e of its height. The conductivity is averaged over the axes. The structure is VASP's relaxed one, with no thermal motion, so the temperature enters only by the Fermi function. Spin–orbit coupling, localisation beyond the cell, and a real sample's impurities, voids and surfaces are left out.", "known_error": "It narrowly missed our bar on 93 measured amorphous metals with under 40% of Mn, Fe and Co. It was about 10% low on average, and the root-mean-square error of the logarithm was 26% (32% among films), against 53% for one constant. By a split made afterwards, the 71 that are based on transition metals give 21% against 28%, with 83% of clearly different pairs in the right order, where our bar is 85%. All ten that measure over 300 µΩ cm came out at 0.4 to 0.7 of that. Only one of the 93 held nitrogen, and none was a boride or phosphide of an early transition metal.", "cautions": ["Some of these results are doubtful; see the notes after them."], "at_300_k_microohm_cm": 170.0, "at_other_broadenings_microohm_cm": {"0.05 eV": 191.0, "0.2 eV": 161.0, "0.4 eV": 154.0}, "notes_on_the_results": {"cautions": ["In this cell, the program found no broadening at which the conductivity is level at 300 K.", "Among the checked alloys that were calculated at 100 to 200 µΩ cm, one constant did as well as this method (22%), so a small difference from another such alloy may not be real."]}}, "density_of_states": {"method": "Our sums over the same levels, in r²SCAN without spin, by our plane-wave PAW DFT code, each broadened by exp(−x²/s²) with s = 0.15 eV, and counting both spins.", "known_error": "It wasn't checked against measurements. A measured Sommerfeld coefficient is larger than the bare one, by the electrons' coupling to vibrations and spins.", "at_the_fermi_level_per_ev_and_atom": 0.54}, "run_times": ["r²SCAN ground state and Kubo–Greenwood sums in our DFT code (100 atoms): 339 s on 16 vCPUs (AMD EPYC)."]}